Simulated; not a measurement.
{"formula": "HfNi9Zn2", "space_group": "P4/mmm", "property": "plasma frequency and Fermi velocity", "method": {"name": "r²SCAN", "program": "The DFT code and BoltzTraP2 26.3.1", "known_error": "In our tests on 28 metals, its plasma frequencies missed the measured ones by 13% in the median and were mostly too high, most of all in the magnets Fe and FeSn, at 1.7 and 2.6 times the measured."}, "notes": ["BoltzTraP2 interpolated the bands from 355 irreducible k-points. The sums over the Fermi surface are at 300 K, without spin–orbit coupling. The plasma frequency is Drude's, unscreened. All electrons are taken to have one mean free path λ, which isn't calculated. Correlations that make electrons heavier are left out.", "These are the figures of the magnetic order that is given, and can change much with that order.", "The remaining notes are on the crystal's structure and ground state.", "r²SCAN can give a metal moments that are too large, or that the real one lacks, and can choose the wrong order."], "caution": "The crystal's structure or ground state is in some doubt; see the notes after the results.", "structure": {"cell": {"a": 3.615, "c": 10.611}, "sites": [["Hf", "1a", 0, 0, 0], ["Ni", "1c", 0.5, 0.5, 0], ["Ni", "2e", 0, 0.5, 0.5], ["Ni", "2h", 0.5, 0.5, 0.3376], ["Ni", "4i", 0, 0.5, 0.178], ["Zn", "2g", 0, 0, 0.3401]], "relaxed_in": "r²SCAN", "starting_structure": "a calculated one from the Alexandria database"}, "values": {"plasma_frequency_eV": 3.46, "rms_fermi_velocity_1e5_m_per_s": 2.97, "resistivity_times_mean_free_path_1e-16_ohm_m2": 14.9, "lowest_plasma_frequency_eV": 2.45, "highest_plasma_frequency_eV": 3.87, "resistivity_times_mean_free_path_along_best_axis_1e-16_ohm_m2": 11.6, "resistivity_times_mean_free_path_along_worst_axis_1e-16_ohm_m2": 33.9, "spin_polarisation_of_current_percent": 9}, "ground_state": {"method": "r²SCAN", "program": "dft", "energy_above_hull_meV_per_atom": 22, "magnetic_order": "ferromagnetic", "kind_of_order_is_decided_in_this_method": false}, "notes_on_the_results": {"notes": ["The plasma frequency is 3.87 eV in the ab plane and 2.45 along c, with a root mean square of 3.46.", "The resistivity times λ is 11.6 × 10⁻¹⁶ Ω m² in the ab plane and 33.9 along c, with a harmonic mean of 14.9.", "The mean plasma frequency is 2.56 eV for the majority spin and 2.33 eV for the minority spin, which add in squares. In these sums the two spins have 0.10 and 0.50 states per eV and atom, with root-mean-square velocities of 5.28 and 2.20 × 10⁵ m/s. With one relaxation time, the current's spin polarisation is 9%, in favour of the majority spin.", "The remaining notes are on the crystal's structure and ground state.", "The magnetic order is undecided, since the lowest states are too close to rank with confidence."]}, "run_times": {"this_property": ["r²SCAN single point with band energies, 5 runs (12 atoms, 784 k-points, spin-polarised): from 16 s (bands at 164 k-points) to 66 s (bands at 320 k-points) on 16 vCPUs, summing to 3.3 min.", "BoltzTraP2, band interpolation and Boltzmann transport, 3 runs (12 atoms, 23 bands): from 10 s (60 irreducible k-points) to 13 s (355 irreducible k-points) on 4 vCPUs (AMD EPYC), summing to 34 s.", "Together these used 55 vCPU-minutes."]}}